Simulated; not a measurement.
{"formula": "Zn2TiO4", "space_group": "Imma", "property": "Seebeck coefficient against doping and temperature", "of": {"carriers": "electrons"}, "method": {"name": "Boltzmann equation at a constant relaxation time, on r²SCAN's bands with spin–orbit coupling", "program": "The DFT code and BoltzTraP2 26.3.1", "known_error": "In our only tests with gaps over 1 eV in r²SCAN, on three oxides and TiCoSb, whose gaps reach 2.2 eV, it fell short of all 14 measured coefficients, typically by a third."}, "notes": ["BoltzTraP2 interpolated the bands from 133 k-points that symmetry leaves distinct, and misses further points near the edges by about 1 meV.", "Each mass is that of one parabolic band with as many electrons and the same conductivity or Seebeck coefficient.", "The values without an axis are for grains of all orientations side by side.", "While one sign of carrier conducts, the coefficient depends on how the relaxation time changes with energy, and not on its length. The second set of values has scattering in proportion to the density of states, which in doped crystals missed measurements by more, nearly always falling short, and sometimes had the wrong sign.", "Doping only moves the Fermi level in the static crystal's bands, which is crude at 10²¹ per cm³. Phonon drag and polarons are left out, and whether the crystal can be so doped or so heated isn't calculated.", "The remaining notes are on the crystal's structure and ground state.", "The gap in r²SCAN is typically 20 to 30% too narrow, by our tests."], "caution": "Some of these results are doubtful; see the notes after them.", "structure": {"cell": {"a": 5.883, "b": 5.96, "c": 8.612}, "sites": [["Zn", "4c", 0.25, 0.25, 0.25], ["Zn", "4e", 0, 0.25, 0.6388], ["Ti", "4a", 0, 0, 0], ["O", "8h", 0, 0.0131, 0.2255], ["O", "8i", 0.2246, 0.25, 0.997]], "relaxed_in": "r²SCAN", "starting_structure": "a calculated one from the Materials Project"}, "values": {"net_doping_per_cm3": [1e+18, 1e+19, 1e+20, 1e+21], "seebeck_coefficient_microvolt_per_K": {"300 K": [-506, -311, -139, -56], "600 K": [-618, -421, -234, -100], "900 K": [-688, -490, -298, -134]}, "seebeck_coefficient_with_scattering_by_density_of_states_microvolt_per_K": {"300 K": [-442, -249, -83, -8], "600 K": [-537, -340, -153, -30], "900 K": [-600, -402, -210, -60]}, "seebeck_coefficient_by_axis_microvolt_per_K": {"a": {"300 K": [-505, -310, -137, -51], "600 K": [-613, -416, -228, -86], "900 K": [-674, -476, -283, -112]}, "b": {"300 K": [-515, -320, -149, -68], "600 K": [-640, -442, -256, -121], "900 K": [-716, -519, -326, -159]}, "c": {"300 K": [-491, -295, -119, -12], "600 K": [-578, -380, -189, -40], "900 K": [-632, -434, -240, -73]}}, "conductivity_over_relaxation_time_1e18_per_ohm_m_s": {"300 K": [0.025, 0.25, 2.3, 16], "600 K": [0.021, 0.21, 2.0, 15], "900 K": [0.017, 0.17, 1.7, 14]}, "conductivity_over_relaxation_time_by_axis_1e18_per_ohm_m_s": {"a": {"300 K": [0.033, 0.33, 3.0, 20], "600 K": [0.027, 0.27, 2.6, 18], "900 K": [0.022, 0.22, 2.1, 16]}, "b": {"300 K": [0.027, 0.27, 2.6, 24], "600 K": [0.025, 0.25, 2.5, 23], "900 K": [0.024, 0.24, 2.3, 22]}, "c": {"300 K": [0.014, 0.14, 1.2, 4.2], "600 K": [0.0097, 0.096, 0.85, 3.7], "900 K": [0.0064, 0.064, 0.59, 3.1]}}, "undoped_seebeck_coefficient_microvolt_per_K": {"900 K": -182}, "undoped_seebeck_coefficient_with_scattering_by_density_of_states_microvolt_per_K": {"900 K": -499}, "undoped_seebeck_coefficient_by_axis_microvolt_per_K": {"a": {"900 K": -77}, "b": {"900 K": -686}, "c": {"900 K": 408}}, "undoped_conductivity_over_relaxation_time_1e18_per_ohm_m_s": {"900 K": 5.9e-05}, "undoped_conductivity_over_relaxation_time_by_axis_1e18_per_ohm_m_s": {"a": {"900 K": 8.1e-05}, "b": {"900 K": 6e-05}, "c": {"900 K": 3.7e-05}}, "undoped_carriers_of_each_sign_per_cm3": {"900 K": 2000000000000000.0}, "fermi_level_above_the_conduction_band_bottom_eV": {"300 K": [-0.09, -0.03, 0.06, 0.23], "600 K": [-0.24, -0.12, 0.01, 0.21], "900 K": [-0.42, -0.24, -0.06, 0.18]}, "conductivity_mass_in_electron_masses": {"300 K": [1.1, 1.1, 1.2, 1.8], "600 K": [1.4, 1.4, 1.4, 1.9], "900 K": [1.6, 1.6, 1.7, 2.1]}, "seebeck_mass_in_electron_masses": {"300 K": [1.1, 1.1, 1.2, 1.9], "600 K": [1.3, 1.3, 1.4, 1.8], "900 K": [1.5, 1.5, 1.5, 1.7]}, "highest_power_factor_over_relaxation_time_1e10_W_per_m_K2_s": {"300 K": 5.0, "600 K": 15, "900 K": 25}, "doping_at_that_power_factor_per_cm3": {"300 K": 9e+20, "600 K": 7e+20, "900 K": 8e+20}, "seebeck_coefficient_at_that_power_factor_microvolt_per_K": {"300 K": -58, "600 K": -114, "900 K": -149}, "with_a_coefficient_of_at_least_100_microvolt_per_K": {"highest_power_factor_over_relaxation_time_1e10_W_per_m_K2_s": {"300 K": 4.4}, "doping_at_that_power_factor_per_cm3": {"300 K": 2e+20}, "seebeck_coefficient_at_that_power_factor_microvolt_per_K": {"300 K": -115}}, "gap_of_these_bands_eV": 1.86}, "ground_state": {"method": "r²SCAN", "program": "dft", "energy_above_hull_meV_per_atom": 31, "magnetic_order": "none"}, "notes_on_the_results": {"notes": ["The bands have a gap of 1.86 eV, against a gap of 1.86 eV without spin–orbit coupling.", "Within 0.3 eV of their bottom, the conduction bands have minima at Γ (one valley).", "The undoped values hang on the gap, and the coefficient above all on the assumption that electrons and holes have the same relaxation time. At 900 K they hold only for a perfect crystal, since a real one's defects can outnumber so few carriers. At 900 K the coefficient can be tens of μV/K off, since the sums count no state over 18 kT from the Fermi level. At 300 and 600 K the gap is too wide for the sums to give them.", "The highest power factor is sought among the dopings of 10¹⁷ to 10²¹ per cm³ that give the coefficient the carriers' own sign, and leave the Fermi level within 0.5 eV of the gap. At 300 K its coefficient is under 100 μV/K in size, so the carriers' own conduction of heat would leave a poor thermoelectric.", "The remaining notes are on the crystal's structure and ground state.", "Another structure of this formula, a measured one (COD 1544334) in space group P4_322, lies 19 meV per atom below the crystal."]}, "run_times": {"this_property": ["r²SCAN+SOC single point with band energies, 2 runs (14 atoms, 72 k-points): 11 s (bands at 48 k-points) and 26 s (bands at 125 k-points) on 16 vCPUs (AMD EPYC).", "BoltzTraP2, band interpolation and Boltzmann transport (14 atoms, 13 bands, 133 irreducible k-points): 9 s on 4 vCPUs (AMD EPYC).", "BoltzTraP2, band interpolation and search for valleys (14 atoms, 13 bands, 133 irreducible k-points): 3 s on 4 vCPUs (AMD EPYC).", "Together these used 11 vCPU-minutes."]}}